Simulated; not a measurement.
{"formula": "Cr2Pt9Ga", "space_group": "P4/mmm", "property": "magnetic moments under pressure", "method": {"name": "r²SCAN, from cells of slightly less and more volume with the shape and atoms relaxed, at 0 K", "program": "dft", "known_error": "In our tests of r²SCAN on three strongly magnetic metals, the net moment's fall with pressure was within 12% of the measured one in two of them, but three times too small in YFe₂, and in 29 crystals whose d ln m/d ln V was 1 or more, another meta-GGA found no magnetic order in half, and typically differed by a factor of two in the rest."}, "notes": ["The values leave out spin–orbit coupling.", "The remaining notes are on the crystal's structure and ground state.", "r²SCAN puts the magnetic metals Cr, Fe and Co too low in energy beside many of their compounds, so one that has been made can seem unstable, most of all where that element is among its competing phases.", "r²SCAN can give a metal moments that are too large, or that the real one lacks, and can choose the wrong order."], "structure": {"cell": {"a": 3.9, "c": 11.71}, "sites": [["Cr", "2g", 0, 0, 0.3354], ["Pt", "1c", 0.5, 0.5, 0], ["Pt", "2e", 0, 0.5, 0.5], ["Pt", "2h", 0.5, 0.5, 0.3328], ["Pt", "4i", 0, 0.5, 0.1675], ["Ga", "1a", 0, 0, 0]], "relaxed_in": "r²SCAN", "starting_structure": "a calculated one from the Alexandria database"}, "values": {"log_moment_slope_with_log_volume": 0.92, "hydrostatic_bulk_modulus_GPa": 239}, "ground_state": {"method": "r²SCAN", "program": "dft", "energy_above_hull_meV_per_atom": 6, "magnetic_order": "ferromagnetic"}, "notes_on_the_results": {"notes": ["With 2% less and more volume (steps of 0.02 in ln V), and the shape and atoms relaxed, in the same magnetic order, the pressure changes by +5.03 and −4.53 GPa, which is a bulk modulus of 239 GPa. Each 1% of volume changes a by 0.34% and c by 0.32%.", "The integral of the spin density's size, which is 0.63 μB per atom, changes by −1.85% when squeezed and by +1.85% when stretched, so d ln m/d ln V is 0.92. The net moment changes by −0.037 and +0.025 μB per formula unit."]}, "run_times": {"this_property": ["r²SCAN relaxation in a fixed cell, 5 runs (12 atoms, 486 k-points, spin-polarised): from 19 s (1 step) to 66 s (3 steps) on 16 vCPUs, summing to 3.4 min."]}}